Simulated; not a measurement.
{"formula": "Sc6SnAs2S3", "space_group": "C2/m", "property": "plasma frequency and Fermi velocity", "method": {"name": "r²SCAN", "program": "The DFT code and BoltzTraP2 26.3.1", "known_error": "In our tests on 28 metals, its plasma frequencies missed the measured ones by 13% in the median and were mostly too high, most of all in the magnets Fe and FeSn, at 1.7 and 2.6 times the measured."}, "notes": ["BoltzTraP2 interpolated the bands from 614 irreducible k-points. The sums over the Fermi surface are at 300 K, without spin–orbit coupling. The plasma frequency is Drude's, unscreened. All electrons are taken to have one mean free path λ, which isn't calculated. Correlations that make electrons heavier are left out."], "values": {"plasma_frequency_eV": 3.71, "rms_fermi_velocity_1e5_m_per_s": 5.36, "resistivity_times_mean_free_path_1e-16_ohm_m2": 20.7, "lowest_plasma_frequency_eV": 3.54, "highest_plasma_frequency_eV": 3.95, "resistivity_times_mean_free_path_along_best_axis_1e-16_ohm_m2": 19.7, "resistivity_times_mean_free_path_along_worst_axis_1e-16_ohm_m2": 22.8}, "structure": {"cell": {"a": 16.765, "b": 3.802, "c": 7.722, "beta": 103.6}, "sites": [["Sc", "4i", 0.1692, 0, 0.5825], ["Sc", "4i", 0.1726, 0, 0.0865], ["Sc", "4i", 0.499, 0, 0.2677], ["Sn", "2a", 0, 0, 0], ["As", "4i", 0.3335, 0, 0.6667], ["S", "2c", 0, 0, 0.5], ["S", "4i", 0.333, 0, 0.1693]], "relaxed_in": "r²SCAN", "starting_structure": "a calculated one from the Alexandria database"}, "ground_state": {"method": "r²SCAN", "program": "dft", "energy_above_hull_meV_per_atom": 63, "magnetic_order": "none"}, "notes_on_the_results": {"notes": ["The plasma frequency is 3.95 eV at 8° from the normal to the bc plane, 3.63 along b and 3.54 at 8° from c, with a root mean square of 3.71. On their own k-mesh, these sums have 0.37 states per eV and atom at the Fermi level.", "The resistivity times λ is 19.7 × 10⁻¹⁶ Ω m² at 19° from the normal to the bc plane, 19.9 along b and 22.8 at 19° from c, with a harmonic mean of 20.7."]}, "run_times": {"this_property": ["r²SCAN single point with band energies, 5 runs (12 atoms, 200 k-points): from 14 s (bands at 86 k-points) to 31 s (bands at 614 k-points) on 16 vCPUs (AMD EPYC), summing to 1.7 min.", "BoltzTraP2, band interpolation and Boltzmann transport, 3 runs (12 atoms, 6 bands): from 4 s (86 irreducible k-points) to 6 s (614 irreducible k-points) on 4 vCPUs (AMD EPYC), summing to 14 s.", "Together these used 28 vCPU-minutes."]}}